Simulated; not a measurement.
{"material": "amorphous In₈Se₈₀S₁₂", "family": "infrared chalcogenide glasses", "design": {"base": "Se", "second": "In", "second_percent": 8, "third": "S", "third_percent": 12, "fourth": null, "fourth_percent": 0}, "nominal_atomic_percent": {"In": 8.0, "S": 12.0, "Se": 80.0}, "method": "One cell of this glass, which learned potentials quenched from the melt and DFT then relaxed. One cell's values scatter about the glass's. The melts were cooled under a load, which was chosen to bring six trial glasses near their measured densities. So fast a quench leaves more disorder than a real glass has, and the composition may really crystallise or unmix. VASP then calculated the cells in r²SCAN+rVV10 at one k-point, without spin. A cell counts as relaxed if no force is over 0.15 eV/Å. A learned potential proposes how the ions follow a strain or a field, and directions in which it slides are pinned. That can leave one cell's modulus a fifth too high. The moduli are Voigt's averages, an upper bound. Neighbours are counted within 0.4 Å of the sum of their covalent radii but not across four-membered rings, and their means are over the atoms. The mean bond length averages each kind of bond's median. The formation energy is from the elements' crystals and molecules, whose runs had their own cutoff and k-meshes, with no correction. The electrons' responses are plain r²SCAN's. The spectrum is of independent electrons on a finer mesh, with the empty bands raised by HSE06's shift. Tauc's line is fitted where α is 100,000 to 400,000 per cm. The index is at 1550 nm, from that spectrum alone. The index leaves out the defects' absorption, below the Tauc gap or under 0.25 eV in r²SCAN. A nearly gapless cell's index can be a fifth from the others'.", "check_against_measurements": {"summary": "Against measurements on chalcogenide films and glasses, this method's mean error, and its root-mean-square error in a change, were: density 3% low and 4% (32 cases, and 1 with no value); Young's modulus 14% low and 20% (32 cases); index 7% high and 11% (18 cases); dielectric constant κ 4% high and 24% (8 cases, and 2 with no value); Tauc gap 22% low and 29% (27 cases). Over amorphous materials of all sorts, they were 1% high and 2% for 50 bond lengths, and 1% high and 13% for 53 coordination numbers. Between like materials the Tauc gap did no better than predicting no change. There were too few cases to judge dielectric constant κ. No formation energy or thermal conductivity was compared.", "properties": {"density": {"bar": "met", "least_change_taken_as_resolved": "10%"}, "Young's modulus": {"bar": "missed, with an error in a change of 20%, against a bar of 13% and 44% for predicting no change", "least_change_taken_as_resolved": "22%"}, "refractive index": {"bar": "missed, with an error in a change of 11%, against a bar of 3.5% and 22% for predicting no change", "least_change_taken_as_resolved": "13%"}, "mean bond length": {"bar": "missed, with an error in a change of 2.7% among films, against a bar of 2% and 22% for predicting no change", "least_change_taken_as_resolved": "4%"}, "mean coordination number": {"bar": "missed, with an error in a change of 13% (15% among films), against a bar of 10% and 69% for predicting no change", "least_change_taken_as_resolved": "17%"}}, "failed": {"Tauc gap, between like materials": "an error in a change of 29%, against a bar of 9% and 24% for predicting no change"}}, "atoms_in_the_cell": {"In": 8, "S": 12, "Se": 80}, "density_g_per_cm3": 4.386, "youngs_modulus_gpa": 18.091, "mean_coordination": 2.3, "mean_bond_length_angstrom": 2.431, "formation_energy_ev_per_atom": -0.019, "refractive_index": 2.845, "tauc_gap_ev": 1.24, "bulk_modulus_gpa": 14.007, "shear_modulus_gpa": 7.041, "hse06_gap_between_levels_at_gamma_ev": 0.417, "failures": ["It gave no response to a field. Its gap in r²SCAN is under 0.25 eV, which is too narrow for a finite field."], "structure_from_the_learned_potential": {"cubic_cell_side_angstrom": 14.303, "positions_angstrom": {"In": [[5.065, 5.05, 13.099], [7.013, 13.19, 11.215], [7.302, 2.285, 0.174], [6.516, 8.988, 12.603], [1.327, 4.188, 12.035], [3.494, 1.793, 13.766], [5.84, 13.207, 0.774], [4.452, 2.911, 10.214]], "S": [[4.617, 8.617, 9.136], [5.532, 2.348, 12.393], [2.8, 4.267, 14.047], [11.552, 13.056, 1.619], [0.249, 14.226, 8.573], [4.093, 11.953, 13.782], [6.926, 10.274, 0.467], [0.683, 12.285, 1.991], [7.428, 9.213, 4.449], [7.899, 10.76, 10.992], [10.508, 13.424, 5.203], [9.264, 3.098, 12.946]], "Se": [[7.997, 1.969, 9.154], [10.571, 5.188, 10.254], [11.916, 6.7, 6.229], [10.675, 1.206, 5.79], [7.651, 7.458, 9.627], [7.843, 13.864, 13.529], [5.274, 7.464, 1.734], [11.071, 4.021, 1.307], [0.402, 6.123, 9.07], [4.545, 9.838, 10.977], [10.077, 9.449, 1.82], [0.346, 11.548, 10.912], [12.997, 10.456, 9.591], [1.698, 5.25, 6.002], [1.461, 13.908, 3.223], [9.31, 10.056, 5.299], [6.831, 5.394, 8.822], [8.075, 7.006, 11.894], [14.176, 0.24, 6.44], [9.752, 7.42, 0.759], [14.227, 9.477, 5.979], [2.567, 11.18, 7.745], [3.299, 13.457, 12.388], [3.429, 4.345, 3.003], [6.901, 5.065, 3.805], [4.688, 5.319, 4.667], [6.641, 8.354, 6.283], [12.937, 11.628, 2.553], [13.329, 4.41, 0.622], [4.211, 9.116, 2.905], [13.457, 3.104, 9.315], [1.2, 9.967, 12.375], [9.951, 11.164, 11.78], [4.605, 5.509, 10.592], [10.295, 1.479, 11.976], [12.726, 8.277, 4.707], [2.041, 2.138, 10.665], [2.56, 5.564, 8.125], [3.03, 1.892, 4.913], [7.581, 0.602, 3.688], [12.885, 0.811, 9.667], [3.356, 0.323, 6.722], [0.728, 1.567, 1.999], [6.501, 10.29, 7.698], [2.176, 7.9, 3.677], [7.241, 12.711, 2.977], [4.423, 7.744, 13.836], [12.19, 1.739, 3.967], [2.069, 6.257, 2.153], [8.209, 11.644, 6.634], [9.002, 1.579, 2.136], [8.956, 11.038, 0.424], [11.126, 5.224, 3.273], [12.058, 13.013, 13.757], [1.206, 2.89, 5.994], [5.895, 2.264, 8.152], [5.014, 1.308, 1.52], [11.662, 12.116, 6.608], [13.069, 3.879, 12.665], [11.682, 7.233, 9.831], [12.768, 3.879, 4.463], [11.334, 7.468, 13.303], [2.661, 11.295, 5.405], [12.287, 1.028, 13.244], [8.675, 5.256, 7.11], [14.011, 9.896, 14.217], [4.567, 13.496, 10.395], [7.0, 4.928, 0.437], [13.388, 7.62, 0.114], [1.042, 0.892, 14.121], [2.609, 8.896, 8.249], [10.734, 7.988, 7.839], [5.385, 13.686, 6.291], [13.895, 12.107, 5.86], [8.339, 13.959, 9.093], [4.85, 11.928, 4.731], [7.857, 3.797, 5.52], [11.154, 11.885, 9.865], [11.377, 3.893, 8.495], [1.062, 6.647, 11.205]]}}, "structure_relaxed_by_dft": {"cubic_cell_side_angstrom": 14.237, "positions_angstrom": {"In": [[5.228, 5.089, 12.943], [7.092, 13.101, 11.342], [7.411, 2.357, 0.155], [6.674, 8.877, 12.64], [1.949, 4.308, 11.626], [3.632, 1.806, 13.458], [5.868, 13.271, 0.95], [4.616, 2.75, 9.946]], "S": [[4.518, 8.541, 9.044], [5.762, 2.407, 12.148], [2.931, 4.282, 13.914], [12.006, 12.843, 2.274], [0.109, 13.885, 8.424], [4.249, 11.829, 13.896], [7.044, 10.073, 0.634], [1.253, 12.142, 1.905], [7.353, 9.327, 4.238], [7.983, 10.641, 11.06], [9.772, 14.152, 5.605], [9.553, 2.981, 12.926]], "Se": [[8.179, 1.982, 8.955], [10.537, 5.293, 10.016], [11.014, 7.04, 5.846], [10.726, 1.873, 5.711], [7.452, 7.461, 9.432], [7.921, 13.835, 13.641], [5.102, 7.441, 1.65], [10.908, 4.192, 0.923], [0.117, 6.284, 8.848], [4.462, 9.489, 10.992], [10.356, 9.553, 1.806], [0.626, 11.337, 11.13], [13.222, 10.329, 9.72], [1.42, 5.07, 5.961], [1.974, 13.829, 3.109], [9.083, 10.208, 5.227], [6.744, 5.419, 8.477], [7.838, 6.713, 11.67], [13.883, 13.687, 6.277], [9.849, 7.55, 0.77], [13.753, 9.502, 6.359], [2.4, 11.262, 7.77], [3.425, 13.23, 12.419], [3.458, 4.323, 3.049], [6.727, 5.795, 4.076], [4.524, 5.268, 4.845], [6.438, 8.208, 5.91], [13.62, 11.451, 2.861], [13.148, 3.751, 0.233], [4.08, 9.075, 2.866], [13.485, 3.067, 9.063], [1.496, 9.618, 12.425], [10.017, 11.006, 11.925], [4.2, 5.374, 10.504], [10.527, 1.255, 12.039], [12.867, 8.227, 4.731], [2.227, 1.932, 10.587], [2.302, 5.536, 8.06], [3.052, 1.886, 5.1], [7.375, 0.866, 3.77], [12.905, 0.812, 9.599], [3.246, 0.336, 6.956], [0.983, 1.473, 1.944], [5.866, 10.288, 6.995], [2.08, 7.848, 3.754], [7.17, 12.815, 3.213], [4.361, 7.776, 13.614], [12.237, 1.796, 3.798], [1.901, 6.169, 2.28], [7.937, 11.381, 7.021], [8.939, 1.768, 2.31], [8.951, 11.102, 0.564], [11.403, 5.388, 2.921], [11.775, 12.576, 0.071], [1.018, 2.747, 5.865], [6.104, 2.227, 7.878], [5.043, 1.479, 1.409], [10.579, 12.946, 7.303], [13.243, 3.896, 12.195], [11.54, 7.396, 9.549], [13.009, 3.952, 3.964], [11.369, 7.447, 13.198], [2.398, 11.348, 5.432], [12.363, 0.381, 13.292], [8.707, 5.07, 7.083], [0.087, 9.46, 0.102], [4.676, 13.042, 10.398], [7.122, 4.999, 0.41], [13.465, 7.29, 0.032], [1.204, 0.859, 13.976], [2.5, 8.936, 8.159], [10.468, 8.368, 7.641], [5.235, 13.704, 6.239], [12.407, 11.844, 6.075], [8.433, 13.912, 9.221], [4.543, 11.949, 4.668], [8.021, 4.107, 5.08], [11.419, 11.763, 10.106], [11.368, 3.855, 8.355], [0.138, 6.283, 11.186]]}}, "run_times": ["melt and quench on a learned NEP in LAMMPS, and an anneal on PET-MAD-S 1.6, 6 runs (100 atoms): 1,183 to 1,254 s each on 4 vCPUs (AMD EPYC).", "r²SCAN+rVV10 relaxation in VASP, 6 runs (100 atoms): 1,102 to 4,316 s each on 16 vCPUs (AMD EPYC, Intel Xeon).", "r²SCAN response to a field in VASP, 2 runs (100 atoms): 3,513 to 4,754 s each on 16 vCPUs (AMD EPYC).", "r²SCAN+rVV10 force constants in VASP, 2 runs (100 atoms): 850 to 1,020 s each on 16 vCPUs (AMD EPYC).", "r²SCAN+rVV10 elastic constants in VASP, 6 runs (100 atoms): 1,152 to 2,282 s each on 16 vCPUs (AMD EPYC).", "HSE06 levels in VASP, 4 runs (100 atoms): 217 to 314 s each on 16 vCPUs (AMD EPYC).", "r²SCAN optical spectrum in VASP, 4 runs (100 atoms): 554 to 1,780 s each on 16 vCPUs (AMD EPYC).", "r²SCAN response to a field in VASP, with no result, 2 runs: 91 to 106 s each on 16 vCPUs (AMD EPYC, Intel Xeon)."]}